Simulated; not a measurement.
{"material": "amorphous Ta₀.₆Al₀.₄O₁.₈N₀.₂ on GaN", "family": "amorphous insulators on GaN and silicon carbide", "design": {"channel": "GaN", "host": "Ta", "guest": "Al", "share": 0.4, "nitrogen": 0.1}, "what": "one cell of amorphous Ta₀.₆Al₀.₄O₁.₈N₀.₂", "formula": "Al14Ta21N7O63", "method": "Quenched from the melt with the learned potential PET-MAD, which also gave the vibrations, and relaxed with its cell in r²SCAN (our DFT code). The gap with vibrations is from one snapshot, so its difference from the gap at rest is noisy. A gap is at Γ. It passes over one filled level for every 20 anions, and up to as many empty ones that are spread over fewer than ten atoms. The optical permittivity is from r²SCAN in VASP.", "check_against_measurements": {"summary": "Barriers for holes were compared with 18 photoemission values from three groups, mostly of simple oxides on GaN. A change of insulator within one group's values was 0.63 eV off, against 1.03 eV for predicting no change, but among the metal oxides alone it was hardly better than predicting no change. Barriers for electrons failed the same check (1.6 eV off, no better than no change), and oxynitrides, the interface's own dipole and the other properties are unchecked.", "properties": {"barrier for holes": {"bar": "missed, with an error in a change of 0.63 eV, where 0.5 was allowed and predicting no change gives 1.03", "least_change_taken_as_resolved": "0.65 eV"}}, "failed": {"barrier for electrons": "an error in a change of 1.63 eV, against a bar of 0.50 and 1.60 for predicting no change"}}, "known_limit": "Against 12 measured cases on GaN and SiC, ten of this method's conduction edges were within about 0.8 eV, as often high as low. MgO's was about 3 eV too low, and that of an oxide of Al and Ti 1.5 eV too high. So a change in the barrier for electrons between insulators was no better than predicting none.", "caveats": ["By our own rule, a cell is partly crystallised if its cations' strongest Bragg peak is over half a perfect crystal's. Glassy ones have 0.15 to 0.4 of it, and some lie between.", "The hybrid's gaps of these glasses can miss those of real films by about 2 eV either way. Silica's is 9.9 eV against a measured 8.9 (Afanas'ev and Stesmans, 2000), and MgO's barriers on GaN are 2.3 eV for holes and 0.1 for electrons, against a measured 1.2 and 2.8 (Supardan and colleagues, 2019)."], "quench_ps": 14.1, "partly_crystallised": false, "density_g_cm3": 5.616, "optical_permittivity_zz": 3.486, "gap_ev": {"r2scan": 3.702, "hse06": 4.609, "dielectric_dependent_pbe0": 5.679, "dielectric_dependent_pbe0_with_vibrations": 5.728}, "cations": {"Al": {"anions_around": 4.143, "median_bond_angstrom": 1.783}, "Ta": {"anions_around": 5.286, "median_bond_angstrom": 1.97}}, "largest_force_left_ev_angstrom": 0.052, "structure_from_learned_potential": {"lattice_angstrom": [[11.63, 0.0, 0.0], [0.0, 11.63, 0.0], [0.0, 0.0, 11.63]], "sites_fractional": [["O", 0.0891, 0.8905, 0.6904], ["O", 0.5138, 0.7626, 0.1581], ["O", 0.3318, 0.3035, 0.7536], ["O", 0.7385, 0.2327, 0.1804], ["O", 0.6798, 0.3641, 0.6099], ["O", 0.5328, 0.9481, 0.9689], ["Al", 0.4596, 0.0818, 0.3232], ["Ta", 0.619, 0.2512, 0.496], ["Ta", 0.065, 0.3197, 0.0307], ["Al", 0.2812, 0.1933, 0.8532], ["Al", 0.415, 0.4914, 0.4004], ["Al", 0.6502, 0.8123, 0.2105], ["Ta", 0.0687, 0.7242, 0.6819], ["N", 0.7105, 0.5956, 0.6339], ["O", 0.5003, 0.0092, 0.4521], ["O", 0.383, 0.6295, 0.342], ["Ta", 0.8922, 0.1154, 0.4887], ["N", 0.9239, 0.2307, 0.0104], ["O", 0.5045, 0.1883, 0.6063], ["Ta", 0.8865, 0.1758, 0.1746], ["O", 0.6829, 0.3605, 0.3799], ["O", 0.654, 0.1515, 0.9687], ["Ta", 0.6966, 0.6521, 0.4712], ["Al", 0.8295, 0.3409, 0.6656], ["O", 0.2324, 0.7329, 0.0954], ["O", 0.6052, 0.6274, 0.9715], ["O", 0.5681, 0.5537, 0.4586], ["O", 0.1203, 0.9758, 0.355], ["O", 0.7125, 0.695, 0.2969], ["O", 0.3085, 0.1713, 0.541], ["Ta", 0.6049, 0.7968, 0.9485], ["Ta", 0.244, 0.9242, 0.7219], ["O", 0.8628, 0.6208, 0.4281], ["Ta", 0.568, 0.5084, 0.6358], ["O", 0.6635, 0.9191, 0.3168], ["O", 0.2536, 0.752, 0.7014], ["N", 0.716, 0.1288, 0.4896], ["O", 0.8388, 0.9537, 0.4947], ["Al", 0.3854, 0.4276, 0.8314], ["O", 0.3167, 0.5534, 0.819], ["O", 0.3835, 0.1385, 0.9501], ["N", 0.7318, 0.3972, 0.9374], ["O", 0.4939, 0.0459, 0.1812], ["Ta", 0.1539, 0.8518, 0.0229], ["O", 0.9941, 0.8452, 0.005], ["O", 0.6638, 0.4656, 0.1514], ["O", 0.8567, 0.5842, 0.1198], ["Al", 0.8704, 0.8812, 0.0874], ["O", 0.271, 0.4293, 0.3736], ["O", 0.8318, 0.6054, 0.8794], ["Al", 0.2345, 0.9648, 0.2579], ["O", 0.9166, 0.1418, 0.3335], ["O", 0.3732, 0.3734, 0.9696], ["Ta", 0.3687, 0.7078, 0.2049], ["O", 0.4396, 0.4083, 0.5406], ["O", 0.9136, 0.4461, 0.7241], ["O", 0.2292, 0.883, 0.8879], ["N", 0.6329, 0.7908, 0.5276], ["O", 0.0885, 0.644, 0.5451], ["O", 0.0309, 0.4323, 0.4132], ["Al", 0.0121, 0.5781, 0.4383], ["O", 0.3719, 0.5552, 0.1177], ["O", 0.0323, 0.6248, 0.2945], ["O", 0.9086, 0.7349, 0.6825], ["O", 0.8763, 0.0286, 0.122], ["O", 0.804, 0.23, 0.7689], ["Ta", 0.6127, 0.3387, 0.2361], ["Ta", 0.5121, 0.0952, 0.0303], ["Ta", 0.7325, 0.5391, 0.0125], ["Ta", 0.1779, 0.076, 0.465], ["N", 0.7233, 0.8271, 0.0663], ["O", 0.6304, 0.9698, 0.6436], ["Al", 0.3689, 0.6767, 0.765], ["Ta", 0.1376, 0.3609, 0.3218], ["O", 0.0685, 0.6275, 0.808], ["Al", 0.9617, 0.5254, 0.8385], ["O", 0.4641, 0.7757, 0.8349], ["Al", 0.4154, 0.0503, 0.5733], ["O", 0.2442, 0.0793, 0.7647], ["O", 0.8915, 0.2606, 0.5552], ["O", 0.499, 0.2725, 0.1231], ["Al", 0.7867, 0.6817, 0.7507], ["O", 0.0429, 0.0821, 0.553], ["O", 0.1639, 0.2443, 0.9347], ["Ta", 0.3715, 0.3985, 0.1244], ["N", 0.6845, 0.7959, 0.8029], ["O", 0.4233, 0.9358, 0.6841], ["O", 0.9096, 0.8169, 0.2206], ["O", 0.4821, 0.654, 0.6584], ["O", 0.2682, 0.9674, 0.5535], ["O", 0.5287, 0.2155, 0.3533], ["Ta", 0.6749, 0.954, 0.4761], ["O", 0.3093, 0.0779, 0.3249], ["O", 0.5241, 0.4431, 0.7734], ["O", 0.1832, 0.9761, 0.1164], ["Ta", 0.8831, 0.6675, 0.2545], ["Ta", 0.5618, 0.8301, 0.687], ["Al", 0.3812, 0.2823, 0.611], ["O", 0.3176, 0.8435, 0.2712], ["O", 0.1418, 0.2231, 0.3905], ["O", 0.0206, 0.4512, 0.9595], ["O", 0.4691, 0.4214, 0.2734], ["O", 0.2102, 0.3632, 0.1509], ["O", 0.0174, 0.2948, 0.1973], ["Ta", 0.7779, 0.2468, 0.9226]]}, "structure_after_r2scan": {"lattice_angstrom": [[11.481, -0.19, -0.093], [-0.19, 11.794, -0.144], [-0.093, -0.144, 11.543]], "sites_fractional": [["O", 0.0935, 0.8861, 0.6816], ["O", 0.5068, 0.7594, 0.1647], ["O", 0.3352, 0.3024, 0.7552], ["O", 0.7319, 0.2283, 0.1763], ["O", 0.6828, 0.3712, 0.6097], ["O", 0.5362, 0.9469, 0.9715], ["Al", 0.4578, 0.0832, 0.3238], ["Ta", 0.623, 0.2527, 0.4962], ["Ta", 0.0637, 0.3192, 0.0248], ["Al", 0.2816, 0.1938, 0.8523], ["Al", 0.4171, 0.491, 0.3997], ["Al", 0.6479, 0.8082, 0.2145], ["Ta", 0.0716, 0.7217, 0.6853], ["N", 0.7126, 0.6013, 0.6349], ["O", 0.5015, 0.0129, 0.4526], ["O", 0.3803, 0.6268, 0.3482], ["Ta", 0.8937, 0.1262, 0.4866], ["N", 0.9174, 0.2297, 0.0047], ["O", 0.509, 0.1921, 0.6095], ["Ta", 0.8805, 0.1726, 0.1684], ["O", 0.6908, 0.3587, 0.3799], ["O", 0.6445, 0.1581, 0.9581], ["Ta", 0.6983, 0.654, 0.4737], ["Al", 0.8334, 0.3486, 0.6642], ["O", 0.229, 0.7267, 0.092], ["O", 0.602, 0.6263, 0.9681], ["O", 0.5694, 0.5524, 0.4569], ["O", 0.1124, 0.971, 0.358], ["O", 0.714, 0.6976, 0.2992], ["O", 0.3112, 0.1708, 0.54], ["Ta", 0.6033, 0.7948, 0.9496], ["Ta", 0.2496, 0.9229, 0.7214], ["O", 0.8632, 0.6193, 0.4286], ["Ta", 0.5689, 0.5101, 0.6368], ["O", 0.6627, 0.9185, 0.3177], ["O", 0.2567, 0.7512, 0.6993], ["N", 0.7165, 0.1307, 0.4897], ["O", 0.8401, 0.9638, 0.494], ["Al", 0.3866, 0.4301, 0.8328], ["O", 0.3157, 0.5509, 0.8153], ["O", 0.3778, 0.1354, 0.953], ["N", 0.7372, 0.4021, 0.9337], ["O", 0.4965, 0.048, 0.1826], ["Ta", 0.151, 0.8406, 0.0177], ["O", 0.9886, 0.8364, 0.0018], ["O", 0.6667, 0.4628, 0.1489], ["O", 0.8587, 0.5897, 0.1196], ["Al", 0.8718, 0.8779, 0.0899], ["O", 0.2747, 0.4228, 0.3657], ["O", 0.8339, 0.6105, 0.8829], ["Al", 0.2273, 0.9541, 0.2623], ["O", 0.9133, 0.1457, 0.3294], ["O", 0.3796, 0.3767, 0.9705], ["Ta", 0.3607, 0.7036, 0.2118], ["O", 0.4398, 0.4083, 0.5414], ["O", 0.919, 0.4542, 0.7269], ["O", 0.2283, 0.8843, 0.8861], ["N", 0.6317, 0.7924, 0.526], ["O", 0.0879, 0.6308, 0.5536], ["O", 0.0298, 0.4309, 0.404], ["Al", 0.0117, 0.5734, 0.4374], ["O", 0.3614, 0.5507, 0.1246], ["O", 0.0354, 0.6312, 0.2999], ["O", 0.9105, 0.7369, 0.6848], ["O", 0.8731, 0.0256, 0.116], ["O", 0.8043, 0.2355, 0.7603], ["Ta", 0.6154, 0.3388, 0.2347], ["Ta", 0.5096, 0.0939, 0.03], ["Ta", 0.7309, 0.5421, 0.0116], ["Ta", 0.1761, 0.0752, 0.4662], ["N", 0.7212, 0.8214, 0.0718], ["O", 0.6381, 0.9691, 0.6488], ["Al", 0.3683, 0.6733, 0.7618], ["Ta", 0.1351, 0.3527, 0.3185], ["O", 0.0717, 0.6411, 0.8219], ["Al", 0.9653, 0.533, 0.8464], ["O", 0.4617, 0.7771, 0.8338], ["Al", 0.4156, 0.0516, 0.5739], ["O", 0.2497, 0.0775, 0.7615], ["O", 0.8961, 0.2724, 0.5502], ["O", 0.4943, 0.2694, 0.1257], ["Al", 0.7891, 0.686, 0.7563], ["O", 0.0426, 0.0893, 0.5559], ["O", 0.1608, 0.2462, 0.9256], ["Ta", 0.3707, 0.3967, 0.1274], ["N", 0.6859, 0.7971, 0.8061], ["O", 0.4277, 0.9361, 0.6817], ["O", 0.9159, 0.8207, 0.2239], ["O", 0.4814, 0.6511, 0.6566], ["O", 0.2693, 0.9691, 0.5518], ["O", 0.5248, 0.2191, 0.3563], ["Ta", 0.676, 0.9561, 0.4769], ["O", 0.3058, 0.0714, 0.3249], ["O", 0.5267, 0.4489, 0.7753], ["O", 0.1803, 0.9614, 0.1181], ["Ta", 0.8857, 0.6733, 0.2572], ["Ta", 0.5651, 0.8322, 0.6864], ["Al", 0.3852, 0.2823, 0.6122], ["O", 0.3075, 0.8351, 0.281], ["O", 0.1404, 0.2203, 0.3912], ["O", 0.0228, 0.4527, 0.9623], ["O", 0.4751, 0.4246, 0.2725], ["O", 0.2079, 0.3536, 0.1468], ["O", 0.0149, 0.2899, 0.192], ["Ta", 0.7728, 0.2513, 0.9139]]}, "run_times": ["r²SCAN and HSE06 on the channel's crystal in our DFT code (4 atoms): 11 s on 16 vCPUs (Intel Xeon).", "melt, quench and vibrations of the glass with PET-MAD, 6 runs (105 atoms): 2,579 to 3,092 s each on 4 vCPUs (AMD EPYC).", "r²SCAN relaxation of the glass in our DFT code, 6 runs (105 atoms): 155 to 717 s each on 16 vCPUs (AMD EPYC, Intel Xeon).", "levels of the glass in our DFT code, once with HSE06 and twice with dielectric-dependent PBE0, 6 runs (105 atoms): 257 to 639 s each on 16 vCPUs (AMD EPYC, Intel Xeon).", "melt and quench of the insulator on the channel with PET-MAD, 10 runs (291 atoms): 627 to 2,263 s each on 16 vCPUs (AMD EPYC, Intel Xeon).", "r²SCAN relaxation of the stack in our DFT code, 10 runs (381 atoms): 380 to 1,365 s each on 16 vCPUs (AMD EPYC, Intel Xeon)."]}